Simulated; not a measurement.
{"formula": "Ag2Bi2Al2S3Cl8", "space_group": "P-62c", "property": "phonon spectrum", "method": {"name": "harmonic phonons by finite displacements in r²SCAN+rVV10", "program": "The DFT code for the forces and phonopy 4.13 for the interpolation, with our own scripts for the force constants and sums", "known_error": "In our tests of r²SCAN on insulators without moments, the highest optical frequency at Γ, without any longitudinal shift, was typically 1.3% from the measured one (91 crystals) and the entropy at 298 K 1.2% (62), with nine in ten within about 6 and 4%, but one soft polar mode was 30% too low."}, "notes": ["The force constants are from frozen waves at 4 distinct wavevectors, on a superlattice that is at least 13 Å across.", "The LO–TO splitting is from Born charges and ε∞ found by perturbation theory with r²SCAN.", "The sums over the modes are given whether or not the crystal survives to each temperature, and leave out anharmonicity and thermal expansion.", "An instability between the calculated wavevectors could be missed, as could a weak one to a uniform strain.", "The Debye temperature is that of a Debye spectrum with the same mean frequency, and can lie far from the usual one, which rests on the sound waves.", "The dispersion's lines are in the reciprocal axes of the conventional cell, and run from Γ up to the wave that doubles the primitive cell. A point with * is interpolated, which is least sure for the lowest branches, and can make a real mode imaginary. At ζ = 0 the longitudinal modes have their shift for that direction. Only the lowest and the highest modes are listed, and … stands for the rest.", "The vibrations are calculated without spin–orbit coupling, which can shift them with such heavy atoms.", "The remaining notes are on the crystal's structure and ground state.", "r²SCAN+rVV10 puts Cu's and Ag's filled d levels too high, so such a compound's gap is typically 1 to 2 eV too narrow, and can close.", "With spin–orbit coupling a gap in r²SCAN+rVV10 is usually too narrow, so it needn't be nearer the real one than the gap without."], "caution": "The crystal's structure or ground state is in some doubt; see the notes after the results.", "values": {"has_imaginary_modes": false, "highest_frequency_cm-1": 564, "optical_frequencies_at_gamma_cm-1": [14, 14, 33, 33, 33, 37, 37, 38, 38, 42, 43, 43, 43, 47, 48, 53, 53, 53, 53, 57, 57, 58, 58, 64, 64, 65, 65, 71, 71, 71, 71, 72, 81, 86, 91, 94, 95, 97, 99, 114, 114, 114, 114, 123, 123, 124, 124, 124, 127, 131, 131, 131, 131, 171, 175, 176, 176, 178, 178, 179, 179, 180, 180, 181, 181, 236, 236, 236, 236, 244, 244, 253, 253, 253, 253, 281, 290, 322, 322, 322, 322, 346, 346, 347, 347, 350, 351, 458, 458, 458, 458, 459, 459, 459, 459, 524, 526, 526, 564], "frequencies_at_zone_boundary_cm-1": {"A": [10, 10, 10, 10, 22, 22, 34, 34, 34, 34, 41, 41, 41, 41, 42, 42, 47, 47, 53, 53, 53, 53, 58, 58, 58, 58, 64, 64, 64, 64, 71, 71, 71, 71, 79, 79, 91, 91, 95, 95, 101, 101, 114, 114, 114, 114, 123, 123, 123, 123, 126, 126, 131, 131, 131, 131, 175, 175, 176, 176, 178, 178, 178, 178, 181, 181, 181, 181, 236, 236, 236, 236, 244, 244, 253, 253, 253, 253, 290, 290, 322, 322, 322, 322, 346, 346, 347, 347, 351, 351, 458, 458, 458, 458, 459, 459, 459, 459, 526, 526, 564, 564], "M": [22, 23, 26, 28, 29, 30, 32, 36, 39, 40, 43, 46, 46, 46, 48, 49, 49, 51, 53, 53, 58, 58, 59, 63, 66, 66, 70, 70, 72, 72, 73, 75, 77, 79, 80, 82, 84, 85, 85, 86, 95, 96, 101, 101, 111, 111, 122, 125, 127, 128, 128, 129, 130, 130, 130, 136, 168, 168, 170, 171, 175, 177, 177, 179, 179, 180, 184, 184, 239, 240, 243, 243, 245, 245, 272, 272, 272, 273, 279, 279, 311, 311, 317, 317, 343, 343, 344, 344, 347, 347, 459, 460, 460, 460, 468, 470, 471, 474, 520, 522, 523, 523], "L": [23, 23, 27, 27, 31, 31, 34, 34, 40, 40, 44, 44, 46, 46, 48, 48, 51, 51, 52, 52, 58, 58, 62, 62, 66, 66, 71, 71, 72, 72, 74, 74, 77, 77, 82, 82, 84, 84, 85, 85, 96, 96, 101, 101, 111, 111, 124, 124, 127, 127, 128, 128, 130, 130, 134, 134, 168, 168, 170, 170, 176, 176, 178, 178, 180, 180, 184, 184, 240, 240, 243, 243, 245, 245, 272, 272, 273, 273, 279, 279, 311, 311, 317, 317, 343, 343, 344, 344, 347, 347, 459, 459, 460, 460, 469, 469, 473, 473, 521, 521, 523, 523]}, "dispersion_cm-1": {"(ζ, 0, 0)": {"ζ = 0": [0, 0, 0, 14, 14, 33, 33, 33, 37, 37, 38, 42, 42, 43, 43, 43, 47, 48, 53, 53, 53, 56, 57, 57, "…", 476, 524, 526, 526, 564], "ζ = 1/4*": [15, 19, 22, 27, 36, 37, 37, 37, 40, 41, 42, 42, 43, 46, 46, 46, 50, "…", 475, 522, 523, 524, 536], "ζ = 1/2": [22, 23, 26, 28, 29, 30, 32, 36, 39, 40, 43, 46, 46, 46, 48, "…", 474, 520, 522, 523, 523]}, "(ζ, ζ, 0)": {"ζ = 0": [0, 0, 0, 14, 14, 33, 33, 33, 37, 37, 38, 42, 42, 43, 43, 43, 47, 48, 53, 53, 53, 56, 57, 57, "…", 476, 524, 526, 526, 564], "ζ = 1/3*": [29, 31, 32, 32, 32, 32, 36, 36, 37, 37, 37, 39, 44, 49, 49, 49, 51, 51, 54, 54, 54, "…", 469, 469, 470, 521, 521, 522, 522], "ζ = 1/2": [22, 23, 26, 28, 29, 30, 32, 36, 39, 40, 43, 46, 46, 46, 48, "…", 474, 520, 522, 523, 523]}, "(0, 0, ζ)": {"ζ = 0": [0, 0, 0, 14, 14, 33, 33, 33, 37, 37, 38, 38, 42, 43, 43, 43, 47, 48, 53, 53, 53, 53, 57, 57, 58, 58, 64, 64, "…", 459, 459, 526, 526, 564, 564], "ζ = 1/4*": [5, 5, 12, 13, 13, 30, 33, 33, 36, 36, 39, 39, 42, 42, 42, 42, 47, 48, 53, 53, 53, 53, 57, 57, 58, 58, "…", 459, 459, 459, 459, 526, 526, 564, 564], "ζ = 1/2": [10, 10, 10, 10, 22, 22, 34, 34, 34, 34, 41, 41, 41, 41, 42, 42, 47, 47, 53, 53, 53, 53, 58, 58, 58, 58, 64, 64, 64, 64, 71, 71, 71, 71, 79, 79, 91, 91, 95, 95, 101, 101, 114, 114, 114, 114, "…", 351, 351, 458, 458, 458, 458, 459, 459, 459, 459, 526, 526, 564, 564]}}, "density_of_states": {"bin_width_cm-1": 40, "percent_of_modes": [9, 25, 10, 10, 12, 2, 10, 3, 7, 0, 0, 8, 0, 4, 0]}, "mean_frequency_cm-1": 181, "mean_frequency_by_element_cm-1": {"Ag": 76, "Bi": 78, "Al": 360, "S": 262, "Cl": 158}, "debye_temperature_of_the_mean_frequency_K": 348, "widest_gap_cm-1": 107, "branch_groups": [{"branches": 46, "range_cm-1": [0, 114], "kinetic_energy_percent": {"Cl": 48, "Ag": 23, "Bi": 21}}, {"branches": 10, "range_cm-1": [122, 136], "kinetic_energy_percent": {"Cl": 77, "Bi": 14}}, {"branches": 12, "range_cm-1": [166, 186], "kinetic_energy_percent": {"Cl": 83, "Al": 15}}, {"branches": 6, "range_cm-1": [236, 245], "kinetic_energy_percent": {"S": 90}}, {"branches": 6, "range_cm-1": [253, 291], "kinetic_energy_percent": {"S": 88}}, {"branches": 4, "range_cm-1": [311, 326], "kinetic_energy_percent": {"S": 94}}, {"branches": 6, "range_cm-1": [343, 351], "kinetic_energy_percent": {"Cl": 66, "S": 32}}, {"branches": 8, "range_cm-1": [458, 476], "kinetic_energy_percent": {"Al": 65, "Cl": 34}}, {"branches": 4, "range_cm-1": [520, 564], "kinetic_energy_percent": {"Al": 67, "Cl": 33}}], "zero_point_energy_meV_per_atom": 33.7, "vibrational_free_energy_meV_per_atom": {"50 K": 32, "100 K": 26, "200 K": 2, "298 K": -33, "600 K": -181, "1000 K": -435}, "vibrational_entropy_J_per_K_mol_atoms": {"50 K": 7.7, "100 K": 16.6, "200 K": 29.4, "298 K": 38.1, "600 K": 54.6, "1000 K": 67.2}, "isochoric_heat_capacity_J_per_K_mol_atoms": {"50 K": 10.0, "100 K": 15.7, "200 K": 20.8, "298 K": 22.7, "600 K": 24.3, "1000 K": 24.7}, "isochoric_specific_heat_at_298_K_J_per_g_K": 0.362, "mean_on_site_force_constant_N_per_m": {"Ag": 56, "Bi": 125, "Al": 257, "S": 140, "Cl": 86}, "rms_displacement_along_one_axis_at_298_K_Å": {"Ag": 0.184, "Bi": 0.145, "Al": 0.145, "S": 0.141, "Cl": 0.191}, "rms_displacement_along_one_axis_at_0_K_Å": {"Ag": 0.055, "Bi": 0.041, "Al": 0.058, "S": 0.054, "Cl": 0.071}, "rms_displacement_by_axis_at_298_K_Å": {"Ag": {"c": 0.226, "perpendicular to c": 0.159}, "Bi": {"c": 0.132, "perpendicular to c": 0.151}, "Al": {"c": 0.13, "perpendicular to c": 0.152}, "S": {"c": 0.155, "perpendicular to c": 0.133}, "Cl": {"c": 0.18, "perpendicular to c": 0.196}}}, "structure": {"cell": {"a": 6.892, "c": 22.016}, "sites": [["Ag", "2b", 0, 0, 0.25], ["Ag", "2c", "1/3", "2/3", 0.25], ["Bi", "4f", "1/3", "2/3", 0.6709], ["Al", "4f", "1/3", "2/3", 0.0802], ["S", "6h", 0.3794, 0.0475, 0.25], ["Cl", "4f", "1/3", "2/3", 0.5157], ["Cl", "12i", 0.099, 0.7592, 0.1165]], "relaxed_in": "r²SCAN+rVV10", "starting_structure": "a calculated one from the Materials Project"}, "ground_state": {"method": "r²SCAN+rVV10", "program": "dft", "energy_above_hull_meV_per_atom": 6, "magnetic_order": "none"}, "notes_on_the_results": {"notes": ["The optical frequencies at Γ are without the shift of the longitudinal modes, which takes none above the highest.", "The zone's boundary is listed only where a wave doubles the cell. The softest mode there has 42% of its kinetic energy on Bi, 22% on Ag and 22% on Cl, and moves the atoms mostly perpendicular to c.", "The remaining notes are on the crystal's structure and ground state.", "The ground state's band edges weren't searched for again with spin–orbit coupling, so its gap with that may be too wide."]}, "run_times": {"this_property": ["r²SCAN+rVV10 single point, 86 runs: from 31 s (34 atoms, 72 k-points) to 4.5 min (68 atoms, 36 k-points) on 16 vCPUs (AMD EPYC), summing to 3.3 h.", "r²SCAN DFPT permittivity and Born charges with their ground state (34 atoms, 32 k-points, further k-points of its own for the field's response): 87 s on 16 vCPUs (AMD EPYC).", "phonopy, phonon spectrum and thermal properties from given force constants (34 atoms): 8 s on 4 vCPUs (Intel Xeon).", "phonopy, phonon density of states from given force constants (34 atoms): 2 s on 4 vCPUs (Intel Xeon).", "phonopy, phonon dispersion from given force constants (34 atoms): 2 s on 4 vCPUs (Intel Xeon).", "Together these used 53 vCPU-hours."]}}